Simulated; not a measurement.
{"formula": "Zn7Ga3", "space_group": "C2/m", "property": "Bader charges", "method": {"name": "r²SCAN, with Bader's analysis of the density", "program": "our DFT code", "known_error": "In our tests on over 100 crystals, our DFT code's and VASP's mean charges of an element differed by 0.01 e in the median, and by about 0.3 e at most, in perchlorates, where our DFT code's match a calculation with all the electrons."}, "notes": ["Sites are numbered by element in the order of the structure's list, and are given only where an element's atoms differ by 0.05 e or more.", "A Bader charge is not an oxidation state: in a salt it's usually smaller, and in an alloy it also counts how the atoms share the space.", "Our own script averages the atoms' charges, and gives any maximum of the density on a bond between two like atoms of a non-metal or metalloid to those atoms.", "Electrons between the atoms, as in an electride, count as an atom's unless the density has a maximum there."], "structure": {"cell": {"a": 16.848, "b": 3.788, "c": 4.978, "beta": 98.65}, "sites": [["Zn", "2a", 0, 0, 0], ["Zn", "4i", 0.2016, 0, 0.6021], ["Zn", "4i", 0.4003, 0, 0.6978], ["Zn", "4i", 0.404, 0, 0.202], ["Ga", "2c", 0, 0, 0.5], ["Ga", "4i", 0.191, 0, 0.0953]], "relaxed_in": "r²SCAN", "starting_structure": "a calculated one from the Alexandria database"}, "values": {"mean_charges_e": {"Zn": 0.03, "Ga": -0.07}, "charges_of_unlike_sites_e": {"Zn1": 0.04, "Zn2": 0.08, "Zn3": 0.0, "Zn4": 0.01}, "mean_basin_volumes_Å3": {"Zn": 15.1, "Ga": 17.1}}, "ground_state": {"method": "r²SCAN", "program": "our DFT code", "energy_above_hull_meV_per_atom": 57, "magnetic_order": "none"}, "run_times": {"this_property": ["Our DFT code, r²SCAN single point with Bader charges (10 atoms, 588 k-points): 15 s on 16 vCPUs (AMD EPYC)."]}}